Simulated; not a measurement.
{"formula": "C14H6K2O18Tb2", "space_group": "P-1", "property": "surface energy and band edges", "of": {"face": "(1 0 -1)", "terminations": ["O (out of HO), with Tb at 0.10 Å, O at 0.40 Å, O at 0.52 Å, C2HO2 at 0.67 Å, C2HO2 at 0.92 Å, O at 1.07 Å, O at 1.19 Å, Tb at 1.49 Å, HO at 1.61 Å and KO at 2.40 Å beneath it as cut", "H (out of HO), with KO at 0.77 Å, O at 0.90 Å, O at 1.63 Å, C2O at 1.82 Å, 2 C at 1.99 Å, C2H2 at 2.19 Å, 2 C at 2.38 Å, C2O at 2.55 Å, O at 2.74 Å, O at 3.47 Å, KO at 3.60 Å, HO at 4.39 Å and Tb at 4.51 Å beneath it as cut"]}, "method": {"name": "r²SCAN+rVV10 on a slab", "program": "our DFT code"}, "notes": ["The cut shares one plane's atoms unevenly between the two sides, and a face that ends in a whole plane can have very different values.", "The cut breaks 7.5 K–O (2.70 to 3.41 Å), 3.8 Tb–O (2.33 to 2.37 Å) and 1.3 H–O (0.99 Å) bonds per nm², for the two new faces together.", "The slab's two sides differ, so its energy and stress are their means, and any pair of numbers is in the order of the terminations.", "The slab is bare and stoichiometric. A learned potential (PET-OMat) chose its cut.", "The remaining notes are on the crystal's structure and ground state.", "Tb is calculated as trivalent, with its 4f electrons held in the core, so their moment and levels are left out. Its PAW file is pslibrary's, regenerated with an added f projector that was set by agreement with VASP.", "Tb's filled 4f level can really lie above the anions' bands, and narrow the gap greatly.", "The gap in r²SCAN+rVV10 is usually too narrow, unless a real 4f level lies inside it."], "caution": "Some of these results are doubtful; see the notes after them.", "values": {"mean_surface_energy_J_per_m2": null, "ionisation_energy_eV": null, "electron_affinity_eV": null}, "structure": {"cell": {"a": 6.619, "b": 7.488, "c": 10.797, "alpha": 100.44, "beta": 103.08, "gamma": 106.99}, "sites": [["K", "2i", 0.1317, 0.3765, 0.3966], ["Tb", "2i", 0.1313, 0.8463, 0.2467], ["H", "2i", 0.1344, 0.1754, 0.1102], ["H", "2i", 0.363, 0.2307, 0.2249], ["H", "2i", 0.4399, 0.7848, 0.9357], ["C", "2i", 0.0315, 0.4375, 0.045], ["C", "2i", 0.2964, 0.4799, 0.7259], ["C", "2i", 0.3682, 0.1316, 0.8067], ["C", "2i", 0.4004, 0.4858, 0.8671], ["C", "2i", 0.4346, 0.3246, 0.9042], ["C", "2i", 0.466, 0.6594, 0.964], ["C", "2i", 0.484, 0.0995, 0.5085], ["O", "2i", 0.0078, 0.2667, 0.9883], ["O", "2i", 0.1009, 0.5146, 0.1662], ["O", "2i", 0.1116, 0.3472, 0.6625], ["O", "2i", 0.1649, 0.0363, 0.7561], ["O", "2i", 0.2089, 0.1383, 0.1853], ["O", "2i", 0.3065, 0.1017, 0.4378], ["O", "2i", 0.3635, 0.759, 0.4089], ["O", "2i", 0.392, 0.6088, 0.6789], ["O", "2i", 0.4797, 0.9259, 0.2138]], "relaxed_in": "r²SCAN+rVV10", "starting_structure": "a measured one from the Crystallography Open Database", "slab": {"atoms": 126, "thickness_A": 18.1, "surface_cell": {"a": 7.49, "b": 11.22, "gamma": 71.3}}}, "ground_state": {"method": "r²SCAN+rVV10", "program": "our DFT code", "energy_above_hull_meV_per_atom": 98, "magnetic_order_without_4f_moments": "none"}, "notes_on_the_results": {"notes": ["As cut, the slab has an electric field inside, from a polar cut or from charge that passes between its sides, and it wasn't relaxed. Another termination of this face needn't have one. Such a field tilts a slab's levels, and makes its energy depend on its thickness. So its figures are unreliable, and none is given as a value."], "on_the_method": {"known_error": "None applies, since it gives no value."}}, "run_times": {"this_property": ["The learned potential PET-OMat, first guess at the structure, which DFT may not use (42 atoms): 30 s on 4 vCPUs (AMD EPYC).", "The learned potential PET-OMat, screening and relaxations of candidate slabs, 5 runs: from 3.6 min (at most 128 atoms, 1 face) to 25 min (at most 128 atoms, 12 faces) on 16 vCPUs, summing to 47 min.", "Our DFT code, r²SCAN+rVV10 relaxation in a fixed cell, 4 runs (cell with vacuum): from 40 s (84 atoms, 6 k-points, 9 steps) to 95 s (126 atoms, 9 k-points, 8 steps) on 16 vCPUs (AMD EPYC), summing to 3.9 min.", "Our DFT code, r²SCAN+rVV10 single point, 18 runs: from 7 s (42 atoms, 30 k-points) to 8.8 min (126 atoms, 42 k-points, cell with vacuum) on 16 vCPUs, summing to 28 min.", "Our DFT code, r²SCAN+rVV10 single point with band energies, 4 runs: from 9 s (42 atoms, 18 k-points, bands at 1 k-point) to 92 s (126 atoms, 12 k-points, bands at 20 k-points, cell with vacuum) on 16 vCPUs (AMD EPYC), summing to 3.0 min.", "Our DFT code, HSE06 single point with band energies (42 atoms, 18 k-points, bands at 3 k-points): 4.9 min on 16 vCPUs (AMD EPYC).", "Our DFT code, HSE06 single point, 2 runs (84 atoms, 4 k-points, cell with vacuum): 15 to 85 min each on 16 vCPUs (AMD EPYC).", "Together these used 50 vCPU-hours.", "These runs were for 5 cuts of its faces together."]}}